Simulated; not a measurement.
{"formula": "MgZrFe4", "space_group": "F-43m", "property": "Bader charges", "method": {"name": "r²SCAN, with Bader's analysis of the density", "program": "our DFT code", "known_error": "In our tests on over 100 crystals, our DFT code's and VASP's mean charges of an element differed by 0.01 e in the median, and by about 0.3 e at most, in perchlorates, where our DFT code's match a calculation with all the electrons."}, "notes": ["A Bader charge is not an oxidation state: in a salt it's usually smaller, and in an alloy it also counts how the atoms share the space.", "Our own script averages the atoms' charges, and gives any maximum of the density on a bond between two like atoms of a non-metal or metalloid to those atoms.", "Electrons between the atoms, as in an electride, count as an atom's unless the density has a maximum there.", "The remaining notes are on the crystal's structure and ground state.", "r²SCAN puts the magnetic metals Cr, Fe and Co too low in energy beside many of their compounds, so one that has been made can seem unstable, most of all where that element is among its competing phases.", "r²SCAN can give a metal moments that are too large, or that the real one lacks, and can choose the wrong order."], "values": {"mean_charges_e": {"Mg": 1.55, "Zr": 1.29, "Fe": -0.71}, "mean_basin_volumes_Å3": {"Mg": 5.7, "Zr": 15.3, "Fe": 16.4}}, "structure": {"cell": {"a": 7.026}, "sites": [["Mg", "4a", 0, 0, 0], ["Zr", "4c", 0.25, 0.25, 0.25], ["Fe", "16e", 0.6241, 0.6241, 0.6241]], "relaxed_in": "r²SCAN", "starting_structure": "a calculated one from the Open Quantum Materials Database"}, "ground_state": {"method": "r²SCAN", "program": "our DFT code", "energy_above_hull_meV_per_atom": 71, "magnetic_order": "ferrimagnetic"}, "run_times": {"this_property": ["Our DFT code, r²SCAN single point with Bader charges (6 atoms, 1,024 k-points, spin-polarised): 33 s on 4 vCPUs (AMD EPYC)."]}}